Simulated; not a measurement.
{"formula": "Nd4N2Se3", "space_group": "C2/c", "property": "refractive index and optical absorption", "method": {"name": "r²SCAN by independent particles, moved to HSE06's gap, without excitons, local fields, phonons or spin–orbit coupling", "program": "our DFT code"}, "notes": ["The 4f electrons of Nd are held in the core, so every transition from or to them is missing, and the real crystal can absorb light below these onsets.", "The onsets share the error of HSE06's gap. In our tests on six semiconductors with 4f electrons in the core, HSE06's gap was narrower than the measured one, mostly an edge of absorption, by 0.35 eV on average and by up to 0.6.", "Coordinates of k are in the reciprocal axes of the conventional cell.", "The remaining notes are on the crystal's structure and ground state.", "Nd is calculated as trivalent, with its 4f electrons held in the core, so their moment and levels are left out. Its PAW file is pslibrary's, regenerated with an added f projector that was set by agreement with VASP.", "The gap in r²SCAN is typically 20 to 30% too narrow, by our tests."], "structure": {"cell": {"a": 13.135, "b": 10.214, "c": 6.48, "beta": 90.13}, "sites": [["Nd", "8f", 0.1264, 0.1838, 0.4707], ["Nd", "8f", 0.165, 0.4206, 0.9279], ["N", "8f", 0.2057, 0.3763, 0.5849], ["Se", "4e", 0, 0.4038, 0.25], ["Se", "8f", 0.1154, 0.1314, 0.9644]], "relaxed_in": "r²SCAN", "starting_structure": "a measured one from the Crystallography Open Database"}, "values": {"refractive_index_at_long_wavelengths": 2.62, "electronic_permittivity": 6.84, "refractive_index_at_589_nm": 2.84, "refractive_index_at_589_nm_by_polarisation": {"at 42° from c": 2.78, "at 42° from a": 2.86, "along b": 2.87}, "birefringence_at_long_wavelengths": 0.056, "birefringence_at_589_nm": 0.086, "abbe_number": null, "onset_of_direct_absorption_at_1_per_μm_eV": 2.42, "onset_above_band_gap_eV": 0.28, "onset_of_direct_absorption_at_10_per_μm_eV": 3.24, "direct_absorption_at_589_nm_per_μm": 0, "efficiency_of_an_ideal_solar_cell_0.5_μm_thick_by_direct_absorption_percent": 12.4}, "ground_state": {"method": "r²SCAN", "program": "our DFT code", "energy_above_hull_meV_per_atom": 0, "magnetic_order_without_4f_moments": "none"}, "notes_on_the_results": {"notes": ["Every transition is moved up by 0.48 eV, which makes the least direct gap 2.17 eV, as in HSE06. The band gap in HSE06 is 2.14 eV, and without phonons nothing is absorbed between the two.", "The transition across r²SCAN's least direct gap, at a point near k = (0, 0.52, 0), is weak: its Kane energy 2|p|²/m is 0.01 eV, as a mean over polarisations. The first transition at that point whose mean Kane energy is 1 eV or more lies 1.33 eV higher.", "Some polarisation reaches 1 per μm at 2.38 eV, and at 2.60 eV all of them do, a spread of 0.22 eV. The first polarisation lies along b and the last at 25° from c, 90° apart.", "Up to 9 eV, the mean ε₂, smoothed, has a peak of 10 at 5.5 eV.", "The mean index rises by 0.2286 from 656 to 486 nm, for an Abbe number of 8.0, which doesn't count, since the crystal absorbs at or near those wavelengths.", "Sunlight (AM1.5G) offers 11.7 mA/cm² above the band gap of 2.14 eV, of which a film 500 nm thick on a mirror, with no reflection at its front, absorbs 7.4. With only the radiative loss of a perfect absorber with that gap, a film's efficiency would be 12.4%."], "on_the_method": {"known_error": "We have no test with 4f electrons held in the core, and in our tests on 54 other crystals with direct gaps over 1.2 eV, it missed the refractive index measured below the gap by 3% on average."}}, "run_times": {"this_property": ["Our DFT code, HSE06 single point with band energies (18 atoms, 36 k-points, bands at 7 k-points): 9.3 min on 16 vCPUs (AMD EPYC).", "Our DFT code, r²SCAN single point with independent-particle optics, 2 runs (18 atoms, 48 k-points): 43 s (1 k-point for the optics, 71 empty bands) and 31 min (120 empty bands) on 4 vCPUs (AMD EPYC).", "Together these used 4.6 vCPU-hours."]}}